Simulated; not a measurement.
{"formula": "Zn12InGa7", "space_group": "R-3m", "property": "optical response and colour of a metal", "method": {"name": "r²SCAN", "program": "dft", "known_error": "In our tests on 21 metals, its reflectance near 633 nm missed the measured one by 4 percentage points in the median, but by 19 to 28 in copper, TiN and AuAl₂, and in an earlier test by 38 in VN."}, "notes": ["The spectrum is that of independent particles, without local fields or spin–orbit coupling. The free electrons' damping isn't calculated, but taken as 0.1 eV. The transitions between bands are smeared by 0.1 eV, and their lifetimes, which would smooth peaks and dips, are left out.", "A reflectance is a flat surface's at normal incidence, and the colour is that of its mirror reflection in daylight. They and ε are means over polarisations. The film is free-standing and has that mean ε, and the sunlight is AM1.5G. The sphere is far smaller than the wavelength, and a value for a range is a mean over photon energy.", "The lowest plasmon is taken as the first energy at which ε₁ rises through zero with an ε₂ under 2, or under 5 if that zero is sharp. The strongest peak of energy loss can lie far higher. Over 8 eV ε₁ often grazes zero, so the plasmon can be many eV wide, and another zero could have counted. Its energy hasn't been tested against measurement."], "structure": {"cell": {"a": 13.71, "c": 6.283}, "sites": [["Zn", "18f", 0.2628, 0, 0], ["Zn", "18h", 0.1131, 0.8869, 0.2827], ["In", "3a", 0, 0, 0], ["Ga", "3b", 0, 0, 0.5], ["Ga", "18h", 0.1137, 0.8863, 0.6912]], "relaxed_in": "r²SCAN", "starting_structure": "a calculated one from the Alexandria database"}, "values": {"unscreened_plasma_energy_of_free_electrons_eV": 6.06, "least_unscreened_plasma_energy_over_polarisations_eV": 5.73, "polarisation_of_plasmon_and_onset": "none, as they are those of the mean ε", "lowest_plasmon_eV": 12.83, "interband_onset_eV": null, "reflectance_percent": {"450 nm": 88, "550 nm": 88, "633 nm": 87, "650 nm": 87}, "permittivity_at_633_nm": {"ε1": -46, "ε2": 27}, "interband_ε2": {"0.5 eV": 282, "0.75 eV": 185, "1 eV": 115, "1.25 eV": 71, "1.5 eV": 49, "2 eV": 25, "3 eV": 6.9, "5 eV": 1.4}, "plasmonic_quality_−ε1/ε2_at_633_nm": 1.7, "colour_CIELAB": {"L*": 95, "a*": 0, "b*": 0, "C*": 1}, "sunlight_absorbed_by_an_opaque_piece_percent": 13, "daylight_through_a_10_nm_film_percent": 10, "width_of_hyperbolic_range_eV": 0.0, "absorption_of_a_small_sphere_in_water_um2_per_um3": {"400 to 700 nm": 3.7, "700 to 1350 nm": 1.0}, "mean_interband_ε2_from_800_to_2500_nm": 128}, "ground_state": {"method": "r²SCAN", "program": "dft", "energy_above_hull_meV_per_atom": 139, "magnetic_order": "none"}, "notes_on_the_results": {"notes": ["The free electrons' plasma energy is 6.06 eV (6.2 across c and 5.7 along c). With the transitions between bands, the lowest plasmon lies at 12.83 eV, where the mean ε₁ rises through zero and ε₂, with the free electrons' part, is 0.45.", "The mean ε₂ of the transitions between bands is already over 1 at 0.3 eV, the lowest energy that is looked at, so no onset is given. A clear window, in which it stays under 1 just above the plasmon, is looked for only where the plasmon lies under 5 eV.", "At 633 nm, depending on the polarisation, it reflects 88% across c and 84% along c, a contrast of 4 points.", "The absorption of a small sphere of it in water has no strong, clear peak between 0.5 and 5 eV, but rises to 51 μm² per μm³ by 5 eV. The sphere's plasmon needs ε₁ near −3.5 and a small ε₂."]}, "run_times": {"this_property": ["r²SCAN single point with independent-particle optics (20 atoms, 175 k-points, 229 bands, k·p interpolation between the k-points): 4.0 min on 4 vCPUs (Intel Xeon)."]}}